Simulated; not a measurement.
{"formula": "ThRh3", "space_group": "Pm-3m", "property": "relaxed structure and ground state", "method": {"name": "vdW-DF-cx", "program": "VASP 6.6.1", "in_general": "The crystal is relaxed with density functional theory in VASP, a plane-wave PAW code, using vdW-DF-cx, a nonlocal van der Waals functional, with spin. DFT starts from a learned potential's guess (PET-MAD or PET-OMat) where that lies near the starting structure, and from the starting structure too where the guess goes far. A few collinear magnetic orders are tried wherever a moment survives, and the relaxation keeps the starting symmetry unless such an order lowers it. All this is at 0 K, for perfectly ordered crystals, without zero-point energy, spin–orbit coupling or a Hubbard U. VASP gives the energies, forces and stresses, and our own optimiser moves the atoms and the cell, with the stress corrected for the finite cutoff."}, "notes": ["Thorium has no stable isotope, so this crystal is radioactive."], "values": {"volume_Å3_per_atom": 17.0, "density_g_per_cm3": 13.21, "formation_energy_eV_per_atom": -0.686, "band_gap_eV": 0.0, "magnetic_order": "none"}, "structure": {"cell": {"a": 4.081}, "sites": [["Th", "1a", 0, 0, 0], ["Rh", "3c", 0, 0.5, 0.5]], "relaxed_in": "vdW-DF-cx", "starting_structure": "a measured one from the Crystallography Open Database", "before_relaxation": {"space_group": "Pm-3m", "cell": {"a": 4.146}, "sites": [["Th", "1a", 0, 0, 0], ["Rh", "3c", 0, 0.5, 0.5]]}}, "measured": ["Measured at an unlisted temperature: a = 4.146 Å (Murabayashi and Kleykamp, Journal of the Less-Common Metals 39, 235, 1975; COD 1522560). The relaxed volume is 4.6% smaller."], "notes_on_the_results": {"notes": ["Relaxed ThRh₃: space group Pm-3m, 4 atoms in the primitive cell, 17.00 Å³ per atom, 13.21 g/cm³", "Neighbours: Th has 12 Rh at 2.89 Å [cuboctahedron]. Rh has 4 Th at 2.89 Å and 8 Rh at 2.89 Å [cuboctahedron].", "Formation energy: −0.686 eV per atom, from fcc Th (space group Fm-3m) and fcc Rh (space group Fm-3m).", "Magnetism: no moments. No lower state came from starting with parallel spins.", "Band gap (vdW-DF-cx): none, so it is a metal. The density of states at the Fermi level, averaged over about 0.1 eV, is 0.82 per eV per atom."]}, "run_times": {"this_calculation": ["VASP, vdW-DF-cx single point, 3 runs (4 atoms, light settings): from 24 s (500 k-points) to 35 s (500 k-points, spin-polarised) on 16 vCPUs (AMD EPYC), summing to 87 s.", "The learned potential PET-OMat, finite-difference Hessian to precondition DFT's relaxation, 2 runs (4 atoms): 8 s each on 4 vCPUs (AMD EPYC).", "VASP, vdW-DF-cx relaxation, 2 runs (4 atoms, 3 steps): 61 s (7×7×7 k-mesh) and 90 s (1,458 k-points) on 16 vCPUs (Intel Xeon).", "VASP, vdW-DF-cx single point with band energies (4 atoms, 686 k-points, bands at 78 k-points): 45 s on 16 vCPUs (AMD EPYC).", "Together these used 77 vCPU-minutes."]}}